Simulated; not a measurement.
{"series": "Grain boundaries in Al (fcc): symmetric tilt about [001]", "what_changes": "the tilt angle, which is 0° on (100)", "about": "These values are gathered from the members' own records, and the series may have further members that aren't given here. A pair of members is compared in the methods that have both. The methods disagree on it if two put it in opposite orders, each by more than any stated margin, and it's otherwise too close to tell if one is within that margin. Signs are counted likewise. A percentage is null where the mean size is within the margin. Agreement between methods doesn't show that they're right.", "quantities": [{"quantity": "the boundary's energy, in J/m²", "methods_and_checks": ["DFT at 0 K in the DFT code, on the lowest form that a search with potentials found, but for any that was set aside. r²SCAN relaxed it, and PBEsol and RPBE are single points, scaled to their own bulk volumes. The parted faces keep the boundary's repeat, with no larger reconstruction, and may keep part of the boundary. This sort missed its lab check, of clean boundaries in metals. The median of three of our higher-energy boundaries stood for a polycrystal. The energies were measured hot, and ours are at 0 K. Works of separation are unchecked."], "members": [{"member": "12.7°, Σ41 (910)[001] symmetric tilt boundary", "note": "With all its atoms free, the cleaved cell's thin grains or its second boundary changed, and r²SCAN's work of separation was 1.67 J/m². So the half of it around that boundary was held, which can leave the work a few per cent high. The grains are distorted even in their middles (an atom's neighbours lie up to 0.13 Å from their places), so the two boundaries interact. ", "r²SCAN": 0.576, "PBEsol": 0.492, "RPBE": 0.44}, {"member": "14.2°, Σ65 (810)[001] symmetric tilt boundary", "r²SCAN": 0.589, "PBEsol": 0.505, "RPBE": 0.448}, {"member": "16.3°, Σ25 (710)[001] symmetric tilt boundary", "r²SCAN": 0.623, "PBEsol": 0.531, "RPBE": 0.47}, {"member": "18.9°, Σ37 (610)[001] symmetric tilt boundary", "r²SCAN": 0.658, "PBEsol": 0.561, "RPBE": 0.498}, {"member": "22.6°, Σ13 (510)[001] symmetric tilt boundary", "note": "With all its atoms free, the cleaved cell's thin grains or its second boundary changed, and r²SCAN's work of separation was 1.64 J/m². So the half of it around that boundary was held, which can leave the work a few per cent high.", "r²SCAN": 0.67, "PBEsol": 0.566, "RPBE": 0.501}, {"member": "25.1°, Σ85 (920)[001] symmetric tilt boundary", "r²SCAN": 0.684, "PBEsol": 0.582, "RPBE": 0.516}, {"member": "28.1°, Σ17 (410)[001] symmetric tilt boundary", "r²SCAN": 0.667, "PBEsol": 0.562, "RPBE": 0.495}, {"member": "31.9°, Σ53 (720)[001] symmetric tilt boundary", "note": "With all its atoms free, the cleaved cell's thin grains or its second boundary changed, and r²SCAN's work of separation was 1.65 J/m². So the half of it around that boundary was held, which can leave the work a few per cent high.", "r²SCAN": 0.686, "PBEsol": 0.569, "RPBE": 0.499}, {"member": "36.9°, Σ5 (310)[001] symmetric tilt boundary", "r²SCAN": 0.631, "PBEsol": 0.532, "RPBE": 0.465}, {"member": "41.1°, Σ73 (830)[001] symmetric tilt boundary", "r²SCAN": 0.686, "PBEsol": 0.583, "RPBE": 0.511}, {"member": "43.6°, Σ29 (520)[001] symmetric tilt boundary", "r²SCAN": 0.687, "PBEsol": 0.588, "RPBE": 0.515}, {"member": "46.4°, Σ29 (730)[001] symmetric tilt boundary", "r²SCAN": 0.713, "PBEsol": 0.613, "RPBE": 0.537}, {"member": "47.9°, Σ97 (940)[001] symmetric tilt boundary", "r²SCAN": 0.704, "PBEsol": 0.603, "RPBE": 0.528}, {"member": "53.1°, Σ5 (210)[001] symmetric tilt boundary", "r²SCAN": 0.65, "PBEsol": 0.57, "RPBE": 0.497}, {"member": "58.1°, Σ53 (950)[001] symmetric tilt boundary", "r²SCAN": 0.676, "PBEsol": 0.584, "RPBE": 0.513}, {"member": "59.5°, Σ65 (740)[001] symmetric tilt boundary", "r²SCAN": 0.665, "PBEsol": 0.569, "RPBE": 0.501}, {"member": "61.9°, Σ17 (530)[001] symmetric tilt boundary", "r²SCAN": 0.62, "PBEsol": 0.533, "RPBE": 0.47}, {"member": "64.0°, Σ89 (850)[001] symmetric tilt boundary", "r²SCAN": 0.632, "PBEsol": 0.541, "RPBE": 0.478}, {"member": "67.4°, Σ13 (320)[001] symmetric tilt boundary", "r²SCAN": 0.577, "PBEsol": 0.494, "RPBE": 0.437}, {"member": "71.1°, Σ37 (750)[001] symmetric tilt boundary", "r²SCAN": 0.578, "PBEsol": 0.493, "RPBE": 0.439}, {"member": "73.7°, Σ25 (430)[001] symmetric tilt boundary", "r²SCAN": 0.522, "PBEsol": 0.447, "RPBE": 0.399}, {"member": "77.3°, Σ41 (540)[001] symmetric tilt boundary", "r²SCAN": 0.469, "PBEsol": 0.395, "RPBE": 0.353}, {"member": "79.6°, Σ61 (650)[001] symmetric tilt boundary", "r²SCAN": 0.42, "PBEsol": 0.349, "RPBE": 0.312}, {"member": "81.2°, Σ85 (760)[001] symmetric tilt boundary", "note": "The grains are distorted even in their middles (an atom's neighbours lie up to 0.14 Å from their places), so the two boundaries interact. ", "r²SCAN": 0.378, "PBEsol": 0.316, "RPBE": 0.284}], "agreement": {"margin": 0.02, "all methods": {"on_each_member's_sign": {"agree": 24, "disagree": 0}, "on_each_pair's_order": {"agree": 208, "disagree": 0, "too_close_to_tell": 68}}, "PBEsol against r²SCAN": {"on_each_member's_sign": {"agree": 24, "disagree": 0}, "on_each_pair's_order": {"agree": 213, "disagree": 0, "too_close_to_tell": 63}, "mean_difference": -0.091, "mean_absolute_difference_as_percent_of_the_mean_size": 14.8, "mean_absolute_difference_in_changes_between_members_as_percent_of_their_mean_size": 15.6}, "RPBE against r²SCAN": {"on_each_member's_sign": {"agree": 24, "disagree": 0}, "on_each_pair's_order": {"agree": 208, "disagree": 0, "too_close_to_tell": 68}, "mean_difference": -0.152, "mean_absolute_difference_as_percent_of_the_mean_size": 24.8, "mean_absolute_difference_in_changes_between_members_as_percent_of_their_mean_size": 28.1}}}, {"quantity": "the work of separation, in J/m²", "methods_and_checks": ["DFT at 0 K in the DFT code, on the lowest form that a search with potentials found, but for any that was set aside. r²SCAN relaxed it, and PBEsol and RPBE are single points, scaled to their own bulk volumes. The parted faces keep the boundary's repeat, with no larger reconstruction, and may keep part of the boundary. This sort missed its lab check, of clean boundaries in metals. The median of three of our higher-energy boundaries stood for a polycrystal. The energies were measured hot, and ours are at 0 K. Works of separation are unchecked."], "members": [{"member": "12.7°, Σ41 (910)[001] symmetric tilt boundary", "note": "With all its atoms free, the cleaved cell's thin grains or its second boundary changed, and r²SCAN's work of separation was 1.67 J/m². So the half of it around that boundary was held, which can leave the work a few per cent high. The grains are distorted even in their middles (an atom's neighbours lie up to 0.13 Å from their places), so the two boundaries interact. ", "r²SCAN": 1.68, "PBEsol": 1.81, "RPBE": 1.38}, {"member": "14.2°, Σ65 (810)[001] symmetric tilt boundary", "r²SCAN": 1.65, "PBEsol": 1.78, "RPBE": 1.36}, {"member": "16.3°, Σ25 (710)[001] symmetric tilt boundary", "r²SCAN": 1.64, "PBEsol": 1.77, "RPBE": 1.34}, {"member": "18.9°, Σ37 (610)[001] symmetric tilt boundary", "r²SCAN": 1.62, "PBEsol": 1.75, "RPBE": 1.32}, {"member": "22.6°, Σ13 (510)[001] symmetric tilt boundary", "note": "With all its atoms free, the cleaved cell's thin grains or its second boundary changed, and r²SCAN's work of separation was 1.64 J/m². So the half of it around that boundary was held, which can leave the work a few per cent high.", "r²SCAN": 1.64, "PBEsol": 1.78, "RPBE": 1.35}, {"member": "25.1°, Σ85 (920)[001] symmetric tilt boundary", "r²SCAN": 1.62, "PBEsol": 1.77, "RPBE": 1.34}, {"member": "28.1°, Σ17 (410)[001] symmetric tilt boundary", "r²SCAN": 1.64, "PBEsol": 1.8, "RPBE": 1.36}, {"member": "31.9°, Σ53 (720)[001] symmetric tilt boundary", "note": "With all its atoms free, the cleaved cell's thin grains or its second boundary changed, and r²SCAN's work of separation was 1.65 J/m². So the half of it around that boundary was held, which can leave the work a few per cent high.", "r²SCAN": 1.64, "PBEsol": 1.79, "RPBE": 1.36}, {"member": "36.9°, Σ5 (310)[001] symmetric tilt boundary", "r²SCAN": 1.7, "PBEsol": 1.85, "RPBE": 1.41}, {"member": "41.1°, Σ73 (830)[001] symmetric tilt boundary", "r²SCAN": 1.66, "PBEsol": 1.81, "RPBE": 1.37}, {"member": "43.6°, Σ29 (520)[001] symmetric tilt boundary", "r²SCAN": 1.64, "PBEsol": 1.8, "RPBE": 1.36}, {"member": "46.4°, Σ29 (730)[001] symmetric tilt boundary", "r²SCAN": 1.63, "PBEsol": 1.79, "RPBE": 1.35}, {"member": "47.9°, Σ97 (940)[001] symmetric tilt boundary", "r²SCAN": 1.64, "PBEsol": 1.8, "RPBE": 1.36}, {"member": "53.1°, Σ5 (210)[001] symmetric tilt boundary", "r²SCAN": 1.67, "PBEsol": 1.81, "RPBE": 1.36}, {"member": "58.1°, Σ53 (950)[001] symmetric tilt boundary", "r²SCAN": 1.64, "PBEsol": 1.8, "RPBE": 1.36}, {"member": "59.5°, Σ65 (740)[001] symmetric tilt boundary", "r²SCAN": 1.65, "PBEsol": 1.82, "RPBE": 1.37}, {"member": "61.9°, Σ17 (530)[001] symmetric tilt boundary", "r²SCAN": 1.7, "PBEsol": 1.86, "RPBE": 1.41}, {"member": "64.0°, Σ89 (850)[001] symmetric tilt boundary", "r²SCAN": 1.7, "PBEsol": 1.86, "RPBE": 1.41}, {"member": "67.4°, Σ13 (320)[001] symmetric tilt boundary", "r²SCAN": 1.71, "PBEsol": 1.87, "RPBE": 1.42}, {"member": "71.1°, Σ37 (750)[001] symmetric tilt boundary", "r²SCAN": 1.75, "PBEsol": 1.91, "RPBE": 1.45}, {"member": "73.7°, Σ25 (430)[001] symmetric tilt boundary", "r²SCAN": 1.82, "PBEsol": 1.97, "RPBE": 1.51}, {"member": "77.3°, Σ41 (540)[001] symmetric tilt boundary", "r²SCAN": 1.82, "PBEsol": 1.98, "RPBE": 1.51}, {"member": "79.6°, Σ61 (650)[001] symmetric tilt boundary", "r²SCAN": 1.85, "PBEsol": 2.01, "RPBE": 1.54}, {"member": "81.2°, Σ85 (760)[001] symmetric tilt boundary", "note": "The grains are distorted even in their middles (an atom's neighbours lie up to 0.14 Å from their places), so the two boundaries interact. ", "r²SCAN": 1.92, "PBEsol": 2.06, "RPBE": 1.58}], "agreement": {"margin": 0.04, "all methods": {"on_each_member's_sign": {"agree": 24, "disagree": 0}, "on_each_pair's_order": {"agree": 144, "disagree": 0, "too_close_to_tell": 132}}, "PBEsol against r²SCAN": {"on_each_member's_sign": {"agree": 24, "disagree": 0}, "on_each_pair's_order": {"agree": 149, "disagree": 0, "too_close_to_tell": 127}, "mean_difference": 0.151, "mean_absolute_difference_as_percent_of_the_mean_size": 8.9, "mean_absolute_difference_in_changes_between_members_as_percent_of_their_mean_size": 16.0}, "RPBE against r²SCAN": {"on_each_member's_sign": {"agree": 24, "disagree": 0}, "on_each_pair's_order": {"agree": 144, "disagree": 0, "too_close_to_tell": 132}, "mean_difference": -0.294, "mean_absolute_difference_as_percent_of_the_mean_size": 17.4, "mean_absolute_difference_in_changes_between_members_as_percent_of_their_mean_size": 18.7}}}, {"quantity": "the excess volume, in Å³/Å²", "methods_and_checks": ["DFT at 0 K in the DFT code, on the lowest form that a search with potentials found, but for any that was set aside. r²SCAN relaxed it, and PBEsol and RPBE are single points, scaled to their own bulk volumes. The parted faces keep the boundary's repeat, with no larger reconstruction, and may keep part of the boundary. This sort missed its lab check, of clean boundaries in metals. The median of three of our higher-energy boundaries stood for a polycrystal. The energies were measured hot, and ours are at 0 K. Works of separation are unchecked."], "members": [{"member": "12.7°, Σ41 (910)[001] symmetric tilt boundary", "note": "With all its atoms free, the cleaved cell's thin grains or its second boundary changed, and r²SCAN's work of separation was 1.67 J/m². So the half of it around that boundary was held, which can leave the work a few per cent high. The grains are distorted even in their middles (an atom's neighbours lie up to 0.13 Å from their places), so the two boundaries interact. ", "r²SCAN": 0.29}, {"member": "14.2°, Σ65 (810)[001] symmetric tilt boundary", "r²SCAN": 0.3}, {"member": "16.3°, Σ25 (710)[001] symmetric tilt boundary", "r²SCAN": 0.34}, {"member": "18.9°, Σ37 (610)[001] symmetric tilt boundary", "r²SCAN": 0.36}, {"member": "22.6°, Σ13 (510)[001] symmetric tilt boundary", "note": "With all its atoms free, the cleaved cell's thin grains or its second boundary changed, and r²SCAN's work of separation was 1.64 J/m². So the half of it around that boundary was held, which can leave the work a few per cent high.", "r²SCAN": 0.38}, {"member": "25.1°, Σ85 (920)[001] symmetric tilt boundary", "r²SCAN": 0.42}, {"member": "28.1°, Σ17 (410)[001] symmetric tilt boundary", "r²SCAN": 0.39}, {"member": "31.9°, Σ53 (720)[001] symmetric tilt boundary", "note": "With all its atoms free, the cleaved cell's thin grains or its second boundary changed, and r²SCAN's work of separation was 1.65 J/m². So the half of it around that boundary was held, which can leave the work a few per cent high.", "r²SCAN": 0.44}, {"member": "36.9°, Σ5 (310)[001] symmetric tilt boundary", "r²SCAN": 0.43}, {"member": "41.1°, Σ73 (830)[001] symmetric tilt boundary", "r²SCAN": 0.47}, {"member": "43.6°, Σ29 (520)[001] symmetric tilt boundary", "r²SCAN": 0.5}, {"member": "46.4°, Σ29 (730)[001] symmetric tilt boundary", "r²SCAN": 0.48}, {"member": "47.9°, Σ97 (940)[001] symmetric tilt boundary", "r²SCAN": 0.54}, {"member": "53.1°, Σ5 (210)[001] symmetric tilt boundary", "r²SCAN": 0.49}, {"member": "58.1°, Σ53 (950)[001] symmetric tilt boundary", "r²SCAN": 0.49}, {"member": "59.5°, Σ65 (740)[001] symmetric tilt boundary", "r²SCAN": 0.47}, {"member": "61.9°, Σ17 (530)[001] symmetric tilt boundary", "r²SCAN": 0.47}, {"member": "64.0°, Σ89 (850)[001] symmetric tilt boundary", "r²SCAN": 0.43}, {"member": "67.4°, Σ13 (320)[001] symmetric tilt boundary", "r²SCAN": 0.45}, {"member": "71.1°, Σ37 (750)[001] symmetric tilt boundary", "r²SCAN": 0.32}, {"member": "73.7°, Σ25 (430)[001] symmetric tilt boundary", "r²SCAN": 0.31}, {"member": "77.3°, Σ41 (540)[001] symmetric tilt boundary", "r²SCAN": 0.29}, {"member": "79.6°, Σ61 (650)[001] symmetric tilt boundary", "r²SCAN": 0.24}, {"member": "81.2°, Σ85 (760)[001] symmetric tilt boundary", "note": "The grains are distorted even in their middles (an atom's neighbours lie up to 0.14 Å from their places), so the two boundaries interact. ", "r²SCAN": 0.17}]}]}